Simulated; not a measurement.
{"formula": "Tl2Sc2PaSe6", "space_group": "C2/m", "property": "relaxed structure and formation energy", "method": {"name": "r²SCAN+rVV10", "program": "dft", "known_error": "On compounds of Pa to Cm in our tests, with or without rVV10, it missed over 50 measured formation enthalpies by 0.07 to 0.08 eV per atom and 147 volumes by 2.2% on average. Its competing phases and elements may have used any of our builds. Put on one zero, their energies agreed within 0.13 meV per atom in nine of ten, but about one magnetic run in fifty ended in another state."}, "notes": ["A learned potential took the relaxation's first steps, and DFT finished it. No distortion of lower symmetry was looked for, except any that an order of spins or orbitals brings, so the crystal may be unstable against one.", "The values with spin–orbit coupling rest on a further run, with no atom moved and the spins started along c. All the others leave it out. With Pa to Cm we haven't tested the coupling's effect on the formation energy against measurement, and it can differ much between functionals and between programs.", "The hull is built from a list of measured and predicted phases of these elements, in the same method. Most of those were relaxed by a learned potential and then loosely by DFT, which in a few left the potential's cell as it was.", "In our tests the cohesive energies of 22 transition metals missed by 0.4 eV per atom on average, and a compound carries its elements' errors in proportion.", "In our tests the cohesive energies of Th to Cm missed by up to 1 eV per atom.", "Without spin–orbit coupling, which lowers free atoms of Tl, Pb, Bi and Po, the cohesive energy is too high.", "A label such as Se1 counts that element's sites, in the structure's order.", "Our list of phases has no other structure of this formula, so none was compared.", "Few compounds of Pa have been made, so a missing competing phase is likelier than usual.", "A partly filled 5f shell has several states in r²SCAN, and a calculation can end in one that is up to 0.1 eV per atom above the lowest, with another gap and another ranking of the magnetic orders.", "The moments on protactinium are the spins alone, without the orbital moment, which opposes the spin and is usually as large or larger. The real moments on protactinium, and their order, may be quite different, or they may vanish.", "Protactinium has no stable isotope, so this crystal is radioactive.", "Its gap is called direct or indirect in the zone of the magnetic cell, which is twice as large as the crystal's primitive cell and folds its bands. r²SCAN puts the filled 5f levels of protactinium too high and the empty ones too low, so the real gap may be much wider than r²SCAN's.", "With spin–orbit coupling a gap in r²SCAN+rVV10 is usually too narrow, so it needn't be nearer the real one than the gap without.", "r²SCAN+rVV10 can choose the wrong magnetic order, or give one to a crystal that really has none."], "caution": "Some of these results are doubtful; see the notes after them.", "values": {"formation_energy_eV_per_atom": -1.482, "energy_above_hull_meV_per_atom": 24, "cohesive_energy_eV_per_atom": 4.77, "band_gap_eV": 0.52, "gap_is_direct": false, "least_direct_gap_eV": 0.55, "density_g_per_cm3": 6.26, "volume_Å3_per_atom": 29.01, "magnetic_order": "antiferromagnetic", "kind_of_order_is_decided_in_this_method": true, "net_moment_μB_per_formula_unit": 0.0, "formation_energy_with_spin_orbit_eV_per_atom": -1.453, "band_gap_with_spin_orbit_eV": 0.38, "dimensions_of_bonding": 3, "is_polar": false, "nearest_neighbours_Å": {"Sc–Se": 2.73, "Pa–Se": 2.84, "Tl–Se": 3.25}, "neighbours": {"Tl": "6 Se (2 at 3.25, 2 at 3.28 and 2 at 3.29 Å)", "Sc": "6 Se (4 at 2.73 and 2 at 2.74 Å) [ScSe₆ octahedron, angles 86 to 92°]", "Pa": "6 Se (4 at 2.84 and 2 at 2.85 Å) [PaSe₆ octahedron, angles 86 to 94°]", "Se1": "2 Sc at 2.74 Å, 1 Pa at 2.85 Å and 2 Tl at 3.29 Å", "Se2": "2 Sc at 2.73 Å, 1 Pa at 2.84 Å and 2 Tl at 3.25 and 3.28 Å"}, "shortest_distances_of_other_pairs_Å": {"Tl–Tl": 3.91, "Sc–Sc": 3.98, "Sc–Pa": 3.99}, "lowest_mixture_of_other_formulas": [{"formula": "TlScSe2", "space_group": "R-3m", "share_of_atoms": 0.727, "formation_energy_eV_per_atom": -1.457, "structure_is_from": "the Materials Project"}, {"formula": "PaSe2", "space_group": "Pnma", "share_of_atoms": 0.273, "formation_energy_eV_per_atom": -1.637, "structure_is_by_analogy": true}], "energy_above_that_mixture_meV_per_atom": 24}, "structure": {"cell": {"a": 6.892, "b": 12.003, "c": 8.04, "beta": 106.33}, "sites": [["Tl", "4g", 0, 0.1628, 0], ["Sc", "4h", 0, 0.3326, 0.5], ["Pa", "2c", 0, 0, 0.5], ["Se", "4i", 0.2832, 0, 0.3005], ["Se", "8j", 0.2378, 0.173, 0.6993]], "relaxed_in": "r²SCAN+rVV10", "before_relaxation": {"source": "a calculated one from the Alexandria database", "space_group": "C2/m", "cell": {"a": 6.897, "b": 12.014, "c": 8.207, "beta": 106.31}, "sites": [["Tl", "4g", 0, 0.1645, 0], ["Sc", "4h", 0, 0.3325, 0.5], ["Pa", "2c", 0, 0, 0.5], ["Se", "4i", 0.2778, 0, 0.3031], ["Se", "8j", 0.2355, 0.1708, 0.6969]]}}, "notes_on_the_results": {"notes": ["Through its 6 Se, Tl shares edges with 3 Tl, 4 Sc and 2 Pa, and corners with 4 Sc and 2 Pa. Through its 6 Se, Sc shares edges with 4 Tl, 3 Sc and 3 Pa, and corners with 4 Tl. Through its 6 Se, Pa shares edges with 4 Tl and 6 Sc, and corners with 4 Tl.", "The formation energy is relative to hcp Tl, hcp Sc (ferromagnetic in r²SCAN+rVV10, unlike the real metal; the moments lower that metal by about 40 meV per Sc atom), tetragonal Pa and trigonal Se.", "The relaxed crystal is itself among the listed phases, one from Alexandria.", "Spin–orbit coupling changes the gap by at most a third, and on average narrows the direct gaps by under a third of the least one, so the bands are taken not to be inverted by it. Its band edges weren't searched for again with spin–orbit coupling, so its gap with that may be too wide."]}, "run_times": {"relaxation_and_ground_state": ["The learned potential PET-MAD, first guess at the structure, which DFT may not use (11 atoms): 16 s on 4 vCPUs (Intel Xeon).", "r²SCAN+rVV10 single point, 6 runs (11 atoms): from 5 s (45 k-points, light settings) to 19 s (30 k-points, spin-polarised) on 4 vCPUs (AMD EPYC), summing to 68 s.", "r²SCAN+rVV10 single point, 6 runs (spin-polarised): from 11 s (22 atoms, 24 k-points, light settings) to 40 s (11 atoms, 192 k-points) on 16 vCPUs, summing to 2.3 min.", "r²SCAN+rVV10 relaxation, 4 runs (spin-polarised): from 16 s (11 atoms, 120 k-points, 4 steps) to 1.9 min (22 atoms, 36 k-points, 4 steps) on 16 vCPUs, summing to 3.4 min.", "r²SCAN+rVV10 single point with band energies, 4 runs (22 atoms, spin-polarised): from 15 s (24 k-points, bands at 14 k-points) to 63 s (72 k-points, bands at 31 k-points) on 16 vCPUs (AMD EPYC), summing to 2.6 min.", "r²SCAN+rVV10+SOC single point with band energies (22 atoms, 24 k-points, bands at 14 k-points): 84 s on 16 vCPUs (AMD EPYC).", "Together these used 2.7 vCPU-hours."]}}